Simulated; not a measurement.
{"material": "amorphous SiO₂/largely crystalline HfO₂ with an oxide layer of 75% Ta and 25% Zr", "family": "dipole layers between amorphous silica and largely crystalline hafnia", "design": {"dopant": "Zr", "codopant": "Ta", "share": 75}, "added_cations_1e14_per_cm2": {"Ta": 5.44, "Zr": 1.81}, "method": "Learned potentials made this structure. NEP89 quenched the two films, and PET-MAD relaxed them, and then, with every mass set to 25 u, melted the middle of the stack at 5000 K, held it at 3200 K for 4.5 ps, cooled it to 1400 K in 9 ps and then to 100 K, and relaxed it. r²SCAN at 500 eV (PAW, Γ point, dipole correction) then relaxed it for up to 12 steps, towards 0.12 eV/Å. Atoms tagged 0 stayed where the potentials put them, and those tagged 2 moved as one body. The undoped stacks' and crystalline oxides' values were calculated beforehand in the DFT code, with the same PAW files. A threshold shift is the vacuum step of a blank, which is the same stack with a layer of HfO₂, less this stack's.", "check_against_measurements": "This method missed its check: for six elements, differences between mean shifts were 0.32 V off, where 0.25 was allowed and predicting no change gives 0.44. That supports a large change's direction, and not its size. The other quantities are unchecked. No measured shift was compared for Zr.", "limits": "There is no silicon channel, gate metal or fixed charge, and the layer was put at the interface by hand. The potentials have no explicit long-range electrostatics. PET-MAD's energies favour large dipoles more than r²SCAN's do, so it probably exaggerates differences between layers. The slab's free faces can set its gap. The melt's height is fixed by an assumed volume for each oxide, which the added thickness mostly repeats.", "note": "This is one small glass. Its step scatters from glass to glass by 0.6 to 1.2 V, depending on the layer, so only the mean of many is a prediction. A state's shares are as the DFT code divides it among the atoms, and another division would give other shares.", "zero_of_the_shifts": "The blank only adds HfO₂ to HfO₂, which should shift nothing, yet its vacuum step lies 0.26 ± 0.05 V from that of the stack with no layer, for an unknown cause. So the zero of these shifts is unsure by about that much, and those from the blank were mostly more negative than the measured ones. This layer's mean shift is negative from the blank and positive from the stack with no layer, so the calculation doesn't show which way it moves a threshold.", "threshold_shift_of_all_cells_V": {"mean": -0.092, "standard_error": 0.071, "cells": 126, "mean_from_the_stack_with_no_layer": 0.18}, "r2SCAN": {"vacuum_step_hafnia_less_silica_eV": -1.381, "slab_gap_eV": 3.494, "highest_filled_state_shares": {"Si": 0.0, "O": 0.95, "Hf": 0.05, "Ta": 0.0, "Zr": 0.0}, "lowest_empty_state_shares": {"Si": 0.0, "O": 0.43, "Hf": 0.57, "Ta": 0.0, "Zr": 0.0}, "threshold_shift_V": 0.22, "largest_force_left_eV_per_angstrom": 0.45, "dopants": {"Ta": {"effective_coordination_number": 4.67, "oxygen_bond_angstrom": 1.928, "share_of_its_oxygens_on_Si": 0.2, "share_of_its_oxygens_on_Hf": 0.6}, "Zr": {"effective_coordination_number": 5.84, "oxygen_bond_angstrom": 2.141, "share_of_its_oxygens_on_Si": 0.29, "share_of_its_oxygens_on_Hf": 0.71}}, "Si_O_Si_bridges": 43, "oxygens_on_one_Si": 10, "O_O_bonds": 0}, "structure_from_the_learned_potentials": {"cell_angstrom": [10.5, 10.5, 30.0], "elements": "Si Si O O Si O Si O Si Si O O O O O O Si O O Si O O Si O O O O O Si O O O O Si O O Si Si O O Si O Si Si O O Si Si O O O O O O Si O O O O O O O Si O O Si O Si Si O O Si O O O O O O Hf O Hf O O O Hf O O O O O O O Hf O O Hf O O O Hf O Hf Hf Hf Hf O Hf O Hf Hf O Hf O O O O O Hf O O Hf Hf O O Hf Hf O O O O O O O O O Hf Hf O O O Hf O Hf Hf Ta O O O Ta O O O O Zr O O O O Ta O O O O O Ta Ta O O Ta Zr O", "tags": "010100001110000111011110010011111110011000011100010101100011100111101110222111122111211111221222111121221221211221212112212121111211122211211112111111111111111111111111111", "positions_angstrom": [[4.026, 0.804, 6.152], [9.411, 3.059, 10.384], [7.85, 9.579, 5.306], [8.012, 9.723, 9.982], [6.425, 9.243, 6.063], [7.815, 1.216, 8.519], [9.622, 6.257, 5.981], [5.628, 2.714, 8.799], [4.938, 7.893, 10.623], [2.877, 2.526, 10.533], [1.753, 5.583, 11.95], [0.784, 2.546, 5.461], [5.471, 4.987, 5.512], [0.204, 5.222, 5.28], [9.85, 6.064, 7.6], [5.676, 7.651, 9.22], [6.897, 2.074, 9.506], [2.046, 9.988, 9.627], [6.724, 6.075, 7.573], [6.65, 6.382, 9.156], [10.268, 4.201, 9.59], [3.677, 3.879, 10.196], [1.807, 4.194, 12.717], [9.876, 7.841, 5.634], [8.093, 5.905, 5.471], [6.327, 1.124, 10.678], [2.8, 4.302, 5.4], [1.184, 4.244, 7.473], [7.484, 6.901, 11.893], [5.292, 10.392, 12.691], [1.383, 6.268, 9.405], [2.154, 2.042, 9.191], [9.402, 3.134, 12.008], [4.81, 4.085, 9.064], [5.83, 5.116, 9.73], [3.598, 0.368, 7.685], [8.024, 10.09, 8.429], [2.114, 6.693, 10.821], [5.948, 7.486, 11.847], [4.524, 2.376, 5.996], [1.084, 0.961, 5.764], [5.212, 10.276, 5.679], [9.383, 9.387, 5.875], [9.192, 0.007, 10.799], [7.846, 6.691, 10.258], [3.804, 1.382, 11.131], [1.238, 4.073, 5.861], [2.177, 0.593, 8.474], [4.113, 4.438, 7.653], [4.793, 8.998, 14.832], [6.049, 7.687, 5.665], [3.696, 6.853, 10.615], [2.629, 0.649, 5.283], [9.8, 1.448, 10.172], [5.478, 10.381, 14.252], [6.734, 9.429, 7.665], [9.28, 9.691, 7.481], [1.032, 0.646, 7.352], [7.86, 3.271, 9.973], [1.818, 2.95, 11.672], [1.728, 8.112, 11.476], [10.432, 10.447, 5.182], [4.257, 4.004, 6.095], [8.877, 0.35, 12.318], [4.853, 1.194, 14.892], [1.294, 9.597, 11.026], [10.278, 9.361, 10.565], [0.467, 5.274, 8.493], [5.018, 0.345, 11.217], [8.287, 7.998, 12.907], [1.257, 0.211, 12.197], [6.55, 6.152, 5.978], [5.463, 9.868, 24.006], [7.929, 8.449, 22.663], [2.913, 9.992, 24.119], [9.493, 3.371, 19.662], [0.347, 1.252, 17.831], [0.151, 1.337, 22.064], [2.99, 6.579, 17.852], [10.436, 10.02, 24.162], [9.765, 1.446, 23.809], [4.04, 6.643, 19.925], [0.149, 8.397, 22.09], [3.002, 0.079, 16.69], [9.532, 4.783, 23.676], [1.574, 5.006, 18.514], [4.385, 3.25, 20.254], [6.476, 8.192, 18.368], [3.341, 1.434, 18.786], [0.243, 4.78, 22.045], [3.024, 6.65, 24.047], [7.953, 4.597, 22.492], [4.856, 1.222, 20.173], [0.528, 3.108, 23.956], [8.398, 6.475, 24.137], [6.684, 10.054, 22.436], [6.047, 1.441, 18.657], [0.426, 4.233, 16.191], [5.4, 5.034, 22.025], [7.998, 6.823, 18.832], [5.493, 1.393, 22.2], [0.148, 8.25, 19.925], [4.168, 8.332, 23.557], [1.858, 3.104, 22.43], [5.069, 8.349, 19.919], [2.681, 8.359, 22.143], [1.569, 10.055, 22.513], [5.688, 3.098, 16.581], [4.22, 1.146, 23.81], [10.31, 1.573, 19.804], [8.898, 8.663, 18.973], [9.59, 8.124, 23.714], [0.338, 6.535, 24.018], [5.369, 8.344, 21.959], [2.758, 4.897, 22.202], [6.846, 5.028, 18.48], [5.746, 1.836, 24.818], [2.841, 3.418, 18.782], [8.625, 0.704, 19.758], [8.615, 3.055, 24.518], [6.894, 6.424, 22.619], [0.154, 4.904, 19.956], [8.004, 0.965, 23.088], [9.353, 6.468, 20.236], [4.287, 5.033, 23.711], [5.294, 5.086, 19.941], [7.206, 7.922, 15.718], [6.677, 6.667, 20.492], [1.317, 6.668, 20.481], [3.444, 3.11, 23.88], [1.372, 8.186, 18.35], [5.774, 10.148, 17.041], [2.979, 2.937, 16.751], [5.516, 6.862, 23.993], [2.698, 1.241, 22.288], [1.651, 6.559, 22.449], [8.905, 4.326, 13.713], [6.361, 10.054, 20.412], [5.976, 4.388, 24.498], [1.496, 3.066, 20.347], [4.605, 1.323, 16.841], [4.111, 4.849, 18.284], [7.427, 10.252, 18.49], [6.805, 2.902, 23.578], [7.247, 3.902, 16.919], [4.576, 6.642, 16.52], [7.682, 4.688, 15.331], [8.557, 10.434, 16.82], [10.454, 6.338, 16.031], [9.803, 8.066, 15.69], [1.794, 6.548, 16.216], [7.734, 5.464, 12.567], [9.05, 2.373, 14.613], [2.465, 9.959, 18.404], [4.563, 9.457, 10.534], [0.537, 3.684, 13.618], [1.014, 10.142, 20.241], [8.512, 2.556, 17.151], [8.469, 8.953, 14.558], [3.929, 8.457, 18.061], [9.31, 5.951, 17.547], [7.083, 10.226, 14.471], [0.999, 1.627, 15.118], [9.798, 10.43, 14.648], [1.762, 3.326, 15.373], [5.475, 8.257, 16.416], [3.816, 9.935, 20.113], [9.984, 5.869, 14.298], [9.678, 1.298, 16.211], [10.376, 1.417, 13.154], [2.871, 4.09, 13.952]]}, "structure_after_r2SCAN": {"cell_angstrom": [10.5, 10.5, 30.0], "elements": "Si Si O O Si O Si O Si Si O O O O O O Si O O Si O O Si O O O O O Si O O O O Si O O Si Si O O Si O Si Si O O Si Si O O O O O O Si O O O O O O O Si O O Si O Si Si O O Si O O O O O O Hf O Hf O O O Hf O O O O O O O Hf O O Hf O O O Hf O Hf Hf Hf Hf O Hf O Hf Hf O Hf O O O O O Hf O O Hf Hf O O Hf Hf O O O O O O O O O Hf Hf O O O Hf O Hf Hf Ta O O O Ta O O O O Zr O O O O Ta O O O O O Ta Ta O O Ta Zr O", "tags": "010100001110000111011110010011111110011000011100010101100011100111101110222111122111211111221222111121221221211221212112212121111211122211211112111111111111111111111111111", "positions_angstrom": [[4.026, 0.804, 6.152], [9.439, 3.065, 10.43], [7.85, 9.579, 5.306], [8.061, 9.729, 9.993], [6.425, 9.243, 6.063], [7.815, 1.216, 8.519], [9.622, 6.257, 5.981], [5.628, 2.714, 8.799], [5.017, 7.837, 10.739], [2.876, 2.528, 10.423], [1.828, 5.517, 11.86], [0.784, 2.546, 5.461], [5.471, 4.987, 5.512], [0.204, 5.222, 5.28], [9.85, 6.064, 7.6], [5.755, 7.697, 9.314], [6.906, 2.072, 9.526], [2.11, 9.96, 9.614], [6.724, 6.075, 7.573], [6.681, 6.389, 9.164], [10.275, 4.204, 9.604], [3.655, 3.902, 10.141], [2.003, 4.184, 12.692], [9.876, 7.841, 5.634], [8.093, 5.905, 5.471], [6.399, 1.104, 10.726], [2.8, 4.302, 5.4], [1.184, 4.244, 7.473], [7.585, 6.878, 11.898], [4.948, 11.097, 12.844], [1.403, 6.276, 9.378], [2.017, 2.066, 9.156], [9.567, 3.151, 12.053], [4.828, 4.095, 9.05], [5.838, 5.129, 9.723], [3.598, 0.368, 7.685], [8.024, 10.09, 8.429], [2.156, 6.683, 10.785], [6.001, 7.297, 11.92], [4.524, 2.376, 5.996], [1.084, 0.961, 5.764], [5.212, 10.276, 5.679], [9.383, 9.387, 5.875], [9.248, -0.013, 10.828], [7.9, 6.648, 10.257], [3.849, 1.308, 10.676], [1.238, 4.073, 5.861], [2.177, 0.593, 8.474], [4.113, 4.438, 7.653], [4.841, 9.675, 14.994], [6.049, 7.687, 5.665], [3.737, 6.859, 10.598], [2.629, 0.649, 5.283], [9.793, 1.446, 10.228], [5.589, 10.956, 14.301], [6.734, 9.429, 7.665], [9.28, 9.691, 7.481], [1.032, 0.646, 7.352], [7.874, 3.248, 10.052], [2.006, 2.863, 11.74], [1.756, 8.082, 11.473], [10.432, 10.447, 5.182], [4.257, 4.004, 6.095], [9.051, 0.251, 12.405], [5.322, 1.842, 15.048], [1.36, 9.576, 11.015], [10.345, 9.367, 10.543], [0.467, 5.274, 8.493], [5.035, 0.431, 11.272], [8.317, 8.093, 12.805], [1.353, 0.196, 12.191], [6.55, 6.152, 5.978], [5.64, 10.434, 24.101], [8.105, 9.015, 22.758], [3.09, 10.558, 24.214], [9.693, 3.872, 19.733], [0.702, 1.516, 17.975], [0.312, 1.936, 22.148], [3.032, 7.191, 17.908], [10.613, 10.586, 24.257], [9.941, 2.011, 23.904], [4.204, 7.232, 20.031], [0.326, 8.923, 22.191], [3.393, 0.727, 16.798], [9.708, 5.349, 23.771], [1.732, 5.533, 18.583], [4.599, 3.839, 20.32], [6.649, 8.652, 18.406], [3.595, 2.049, 18.886], [0.424, 5.335, 22.142], [3.201, 7.215, 24.142], [8.129, 5.163, 22.587], [5.078, 1.799, 20.263], [0.705, 3.674, 24.05], [8.574, 7.041, 24.232], [6.861, 10.619, 22.531], [6.32, 1.994, 18.777], [0.77, 4.474, 16.182], [5.584, 5.597, 22.121], [8.177, 7.302, 18.961], [5.669, 1.959, 22.295], [0.358, 8.811, 20.023], [4.344, 8.897, 23.652], [2.034, 3.67, 22.525], [5.226, 8.919, 19.988], [2.857, 8.924, 22.238], [1.746, 10.621, 22.608], [6.276, 3.709, 16.748], [4.396, 1.711, 23.905], [10.542, 2.065, 19.9], [9.088, 9.141, 19.071], [9.766, 8.69, 23.809], [0.514, 7.101, 24.113], [5.525, 8.932, 22.049], [2.935, 5.462, 22.297], [7.09, 5.469, 18.721], [5.922, 2.401, 24.912], [3.069, 4.013, 18.828], [8.877, 1.184, 19.849], [8.792, 3.621, 24.613], [7.07, 6.989, 22.714], [0.346, 5.414, 20.046], [8.18, 1.531, 23.183], [9.557, 6.98, 20.322], [4.464, 5.598, 23.806], [5.468, 5.67, 20.028], [7.179, 8.419, 15.591], [6.857, 7.261, 20.597], [1.509, 7.216, 20.552], [3.62, 3.675, 23.975], [1.58, 8.82, 18.456], [6.059, 10.687, 17.145], [3.329, 3.465, 16.798], [5.693, 7.427, 24.088], [2.874, 1.806, 22.383], [1.828, 7.125, 22.543], [9.238, 4.46, 13.742], [6.568, 10.589, 20.493], [6.152, 4.954, 24.592], [1.711, 3.628, 20.422], [5.029, 1.962, 16.974], [4.283, 5.485, 18.354], [7.659, 10.71, 18.592], [6.982, 3.468, 23.673], [7.867, 4.403, 17.211], [4.496, 7.282, 16.487], [8.46, 5.106, 15.568], [8.786, 10.789, 16.932], [10.449, 6.506, 15.934], [9.662, 8.145, 15.499], [1.648, 7.048, 16.403], [7.963, 5.502, 12.636], [9.28, 2.545, 14.702], [2.664, 10.639, 18.445], [4.715, 9.4, 10.914], [0.773, 3.675, 13.645], [1.22, 10.688, 20.429], [8.983, 2.914, 17.297], [8.502, 9.227, 14.348], [4.099, 9.038, 18.146], [9.364, 6.204, 17.648], [7.169, 10.571, 14.201], [1.252, 1.77, 15.236], [9.957, 10.601, 14.717], [2.063, 3.486, 15.403], [5.554, 8.821, 16.499], [4.011, 10.538, 20.186], [10.439, 5.995, 14.134], [9.959, 1.555, 16.294], [10.559, 1.434, 13.211], [3.098, 4.191, 13.902]]}, "run_times": ["melt and quench of 2 cells with the learned potential PET-MAD, 64 runs (171 atoms): 2,105 to 7,622 s each on 4 vCPUs (AMD EPYC, Intel Xeon).", "r²SCAN relaxation, 127 runs (171 atoms): 131 to 678 s each on 16 vCPUs (AMD EPYC, Intel Xeon).", "HSE06 single point, 4 runs (171 atoms): 549 to 724 s each on 16 vCPUs (AMD EPYC)."]}